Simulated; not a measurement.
{"formula": "Li2Cu5Si4O14", "space_group": "P-1", "property": "infrared spectrum", "method": {"name": "r²SCAN, from the harmonic vibrations at Γ and the Born charges, with those charges from Berry phases, and with the electronic permittivity in HSE06", "program": "dft", "known_error": "In our tests of r²SCAN on 200 measured infrared and Raman lines of 41 crystals, half of the frequencies were within 1.6% and nine in ten within 7%, soft ones worst, but no intensity was compared with a measurement; none of those tests was on a magnet."}, "notes": ["In our tests HSE06's electronic permittivity was 5% below the measured one in MnO, and 7 to 25% below PBEsol+U's in four oxides.", "By symmetry, the optical modes are 36Ag, seen in Raman spectra alone; and 36Au, seen in infrared spectra alone.", "Only a few kinds of bond are examined in naming a mode's motion, so it may also stretch others.", "The lines are at their harmonic, transverse frequencies. Stability away from Γ wasn't calculated. Intensities are areas, averaged over directions and for a mole of the formula as it's written. A relative one has the largest as 100, and is null where symmetry forbids the line. Only the main shares of the kinetic energy are given.", "The remaining notes are on the crystal's structure and ground state.", "r²SCAN can choose the wrong magnetic order, or give one to a crystal that really has none."], "caution": "Some of these results are doubtful; see the notes after them.", "values": {"infrared_active_lines": 36, "strongest_line_cm-1": 897, "its_intensity_km_per_mol": 2221, "total_intensity_km_per_mol": 16287, "highest_polar_longitudinal_frequency_cm-1": 1076, "lines": [{"frequency_cm-1": 100, "symmetry": "Au", "relative_intensity": 0, "raman_active": false, "kinetic_energy": "Cu 82%, O 16%"}, {"frequency_cm-1": 105, "symmetry": "Ag", "relative_intensity": null, "raman_active": true, "kinetic_energy": "Cu 92%"}, {"frequency_cm-1": 111, "symmetry": "Au", "relative_intensity": 0, "raman_active": false, "kinetic_energy": "Cu 71%, O 25%"}, {"frequency_cm-1": 115, "symmetry": "Ag", "relative_intensity": null, "raman_active": true, "kinetic_energy": "O 53%, Cu 35%"}, {"frequency_cm-1": 118, "symmetry": "Ag", "relative_intensity": null, "raman_active": true, "kinetic_energy": "Cu 84%"}, {"frequency_cm-1": 132, "symmetry": "Au", "relative_intensity": 0, "raman_active": false, "kinetic_energy": "O 47%, Cu 38%"}, {"frequency_cm-1": 138, "symmetry": "Au", "relative_intensity": 2, "raman_active": false, "kinetic_energy": "Cu 57%, O 36%"}, {"frequency_cm-1": 143, "symmetry": "Ag", "relative_intensity": null, "raman_active": true, "kinetic_energy": "O 61%, Si 21%"}, {"frequency_cm-1": 151, "symmetry": "Au", "relative_intensity": 2, "raman_active": false, "kinetic_energy": "Cu 61%, O 26%"}, {"frequency_cm-1": 162, "symmetry": "Ag", "relative_intensity": null, "raman_active": true, "kinetic_energy": "O 54%, Cu 28%, Si 16%"}, {"frequency_cm-1": 173, "symmetry": "Ag", "relative_intensity": null, "raman_active": true, "kinetic_energy": "O 60%, Si 22%, Cu 18%"}, {"frequency_cm-1": 187, "symmetry": "Ag", "relative_intensity": null, "raman_active": true, "kinetic_energy": "Cu 58%, O 25%"}, {"frequency_cm-1": 199, "symmetry": "Au", "relative_intensity": 3, "raman_active": false, "kinetic_energy": "O 48%, Cu 44%"}, {"frequency_cm-1": 207, "symmetry": "Ag", "relative_intensity": null, "raman_active": true, "kinetic_energy": "Cu 53%, O 40%"}, {"frequency_cm-1": 210, "symmetry": "Au", "relative_intensity": 6, "raman_active": false, "kinetic_energy": "Cu 58%, O 36%"}, {"frequency_cm-1": 217, "symmetry": "Ag", "relative_intensity": null, "raman_active": true, "kinetic_energy": "O 62%, Cu 25%"}, {"frequency_cm-1": 217, "symmetry": "Au", "relative_intensity": 7, "raman_active": false, "kinetic_energy": "Cu 56%, O 31%"}, {"frequency_cm-1": 229, "symmetry": "Ag", "relative_intensity": null, "raman_active": true, "kinetic_energy": "O 49%, Cu 40%"}, {"frequency_cm-1": 230, "symmetry": "Au", "relative_intensity": 12, "raman_active": false, "kinetic_energy": "O 48%, Li 30%, Cu 16%"}, {"frequency_cm-1": 241, "symmetry": "Au", "relative_intensity": 2, "raman_active": false, "kinetic_energy": "O 77%, Cu 17%"}, {"frequency_cm-1": 246, "symmetry": "Ag", "relative_intensity": null, "raman_active": true, "kinetic_energy": "O 44%, Li 23%, Cu 20%"}, {"frequency_cm-1": 246, "symmetry": "Au", "relative_intensity": 12, "raman_active": false, "kinetic_energy": "Li 42%, O 34%, Cu 18%"}, {"frequency_cm-1": 270, "symmetry": "Ag", "relative_intensity": null, "raman_active": true, "kinetic_energy": "Li 56%, O 23%"}, {"frequency_cm-1": 273, "symmetry": "Au", "relative_intensity": 12, "raman_active": false, "kinetic_energy": "O 52%, Cu 34%"}, {"frequency_cm-1": 283, "symmetry": "Au", "relative_intensity": 1, "raman_active": false, "kinetic_energy": "O 79%", "motion": "bends Si₂O₇ groups"}, {"frequency_cm-1": 291, "symmetry": "Ag", "relative_intensity": null, "raman_active": true, "kinetic_energy": "O 50%, Si 17%, Cu 17%"}, {"frequency_cm-1": 301, "symmetry": "Ag", "relative_intensity": null, "raman_active": true, "kinetic_energy": "O 46%, Li 44%"}, {"frequency_cm-1": 306, "symmetry": "Au", "relative_intensity": 6, "raman_active": false, "kinetic_energy": "Cu 46%, O 31%, Li 18%"}, {"frequency_cm-1": 313, "symmetry": "Ag", "relative_intensity": null, "raman_active": true, "kinetic_energy": "O 59%, Cu 17%"}, {"frequency_cm-1": 322, "symmetry": "Au", "relative_intensity": 6, "raman_active": false, "kinetic_energy": "Li 47%, O 26%, Cu 17%"}, {"frequency_cm-1": 328, "symmetry": "Au", "relative_intensity": 14, "raman_active": false, "kinetic_energy": "O 61%, Li 27%"}, {"frequency_cm-1": 342, "symmetry": "Ag", "relative_intensity": null, "raman_active": true, "kinetic_energy": "O 50%, Si 22%, Cu 20%"}, {"frequency_cm-1": 346, "symmetry": "Au", "relative_intensity": 2, "raman_active": false, "kinetic_energy": "O 32%, Si 27%, Cu 22%"}, {"frequency_cm-1": 357, "symmetry": "Ag", "relative_intensity": null, "raman_active": true, "kinetic_energy": "O 72%, Li 19%", "motion": "bends Si₂O₇ groups"}, {"frequency_cm-1": 366, "symmetry": "Ag", "relative_intensity": null, "raman_active": true, "kinetic_energy": "O 67%, Li 19%", "motion": "bends Si₂O₇ groups"}, {"frequency_cm-1": 381, "symmetry": "Au", "relative_intensity": 20, "raman_active": false, "kinetic_energy": "O 60%, Cu 21%, Si 18%", "motion": "stretches Cu–O"}, {"frequency_cm-1": 388, "symmetry": "Ag", "relative_intensity": null, "raman_active": true, "kinetic_energy": "O 77%", "motion": "bends Si₂O₇ groups"}, {"frequency_cm-1": 400, "symmetry": "Au", "relative_intensity": 25, "raman_active": false, "kinetic_energy": "O 56%, Si 20%", "motion": "bends Si₂O₇ groups"}, {"frequency_cm-1": 406, "symmetry": "Au", "relative_intensity": 11, "raman_active": false, "kinetic_energy": "Li 42%, O 39%"}, {"frequency_cm-1": 419, "symmetry": "Ag", "relative_intensity": null, "raman_active": true, "kinetic_energy": "O 57%, Li 28%", "motion": "stretches Cu–O"}, {"frequency_cm-1": 437, "symmetry": "Ag", "relative_intensity": null, "raman_active": true, "kinetic_energy": "O 68%", "motion": "bends Si₂O₇ groups"}, {"frequency_cm-1": 445, "symmetry": "Ag", "relative_intensity": null, "raman_active": true, "kinetic_energy": "O 63%, Si 24%", "motion": "bends Si₂O₇ groups"}, {"frequency_cm-1": 458, "symmetry": "Au", "relative_intensity": 0, "raman_active": false, "kinetic_energy": "O 65%, Si 26%", "motion": "bends Si₂O₇ groups"}, {"frequency_cm-1": 472, "symmetry": "Au", "relative_intensity": 5, "raman_active": false, "kinetic_energy": "O 61%, Si 27%", "motion": "bends Si₂O₇ groups"}, {"frequency_cm-1": 488, "symmetry": "Ag", "relative_intensity": null, "raman_active": true, "kinetic_energy": "O 74%", "motion": "bends Si₂O₇ groups"}, {"frequency_cm-1": 508, "symmetry": "Ag", "relative_intensity": null, "raman_active": true, "kinetic_energy": "O 56%, Si 31%", "motion": "bends Si₂O₇ groups"}, {"frequency_cm-1": 511, "symmetry": "Au", "relative_intensity": 16, "raman_active": false, "kinetic_energy": "O 81%", "motion": "bends Si₂O₇ groups"}, {"frequency_cm-1": 513, "symmetry": "Au", "relative_intensity": 8, "raman_active": false, "kinetic_energy": "O 85%", "motion": "bends Si₂O₇ groups"}, {"frequency_cm-1": 525, "symmetry": "Ag", "relative_intensity": null, "raman_active": true, "kinetic_energy": "O 84%", "motion": "bends Si₂O₇ groups"}, {"frequency_cm-1": 530, "symmetry": "Au", "relative_intensity": 11, "raman_active": false, "kinetic_energy": "O 78%, Si 17%", "motion": "bends Si₂O₇ groups"}, {"frequency_cm-1": 533, "symmetry": "Au", "relative_intensity": 53, "raman_active": false, "kinetic_energy": "O 75%", "motion": "bends Si₂O₇ groups"}, {"frequency_cm-1": 539, "symmetry": "Ag", "relative_intensity": null, "raman_active": true, "kinetic_energy": "O 83%", "motion": "bends Si₂O₇ groups"}, {"frequency_cm-1": 567, "symmetry": "Au", "relative_intensity": 21, "raman_active": false, "kinetic_energy": "O 80%", "motion": "bends Si₂O₇ groups"}, {"frequency_cm-1": 578, "symmetry": "Ag", "relative_intensity": null, "raman_active": true, "kinetic_energy": "O 81%", "motion": "bends Si₂O₇ groups"}, {"frequency_cm-1": 591, "symmetry": "Au", "relative_intensity": 12, "raman_active": false, "kinetic_energy": "O 71%, Si 21%", "motion": "bends Si₂O₇ groups"}, {"frequency_cm-1": 607, "symmetry": "Ag", "relative_intensity": null, "raman_active": true, "kinetic_energy": "O 76%", "motion": "bends Si₂O₇ groups"}, {"frequency_cm-1": 696, "symmetry": "Au", "relative_intensity": 16, "raman_active": false, "kinetic_energy": "O 57%, Si 40%", "motion": "stretches Si–O symmetrically"}, {"frequency_cm-1": 711, "symmetry": "Ag", "relative_intensity": null, "raman_active": true, "kinetic_energy": "O 54%, Si 44%", "motion": "stretches Si–O symmetrically"}, {"frequency_cm-1": 832, "symmetry": "Ag", "relative_intensity": null, "raman_active": true, "kinetic_energy": "O 81%, Si 18%", "motion": "stretches Si–O"}, {"frequency_cm-1": 844, "symmetry": "Au", "relative_intensity": 63, "raman_active": false, "kinetic_energy": "O 76%, Si 24%", "motion": "stretches Si–O"}, {"frequency_cm-1": 858, "symmetry": "Ag", "relative_intensity": null, "raman_active": true, "kinetic_energy": "O 61%, Si 39%", "motion": "stretches Si–O antisymmetrically"}, {"frequency_cm-1": 868, "symmetry": "Au", "relative_intensity": 79, "raman_active": false, "kinetic_energy": "O 69%, Si 31%", "motion": "stretches Si–O"}, {"frequency_cm-1": 897, "symmetry": "Au", "relative_intensity": 100, "raman_active": false, "kinetic_energy": "O 74%, Si 25%", "motion": "stretches Si–O"}, {"frequency_cm-1": 912, "symmetry": "Ag", "relative_intensity": null, "raman_active": true, "kinetic_energy": "O 68%, Si 32%", "motion": "stretches Si–O"}, {"frequency_cm-1": 937, "symmetry": "Au", "relative_intensity": 64, "raman_active": false, "kinetic_energy": "O 62%, Si 38%", "motion": "stretches Si–O antisymmetrically"}, {"frequency_cm-1": 950, "symmetry": "Ag", "relative_intensity": null, "raman_active": true, "kinetic_energy": "O 75%, Si 25%", "motion": "stretches Si–O"}, {"frequency_cm-1": 956, "symmetry": "Au", "relative_intensity": 4, "raman_active": false, "kinetic_energy": "O 67%, Si 32%", "motion": "stretches Si–O"}, {"frequency_cm-1": 979, "symmetry": "Ag", "relative_intensity": null, "raman_active": true, "kinetic_energy": "O 75%, Si 25%", "motion": "stretches Si–O antisymmetrically"}, {"frequency_cm-1": 981, "symmetry": "Au", "relative_intensity": 97, "raman_active": false, "kinetic_energy": "O 65%, Si 34%", "motion": "stretches Si–O antisymmetrically"}, {"frequency_cm-1": 999, "symmetry": "Au", "relative_intensity": 38, "raman_active": false, "kinetic_energy": "O 73%, Si 27%", "motion": "stretches Si–O antisymmetrically"}, {"frequency_cm-1": 1001, "symmetry": "Ag", "relative_intensity": null, "raman_active": true, "kinetic_energy": "O 70%, Si 30%", "motion": "stretches Si–O antisymmetrically"}, {"frequency_cm-1": 1010, "symmetry": "Ag", "relative_intensity": null, "raman_active": true, "kinetic_energy": "O 59%, Si 40%", "motion": "stretches Si–O antisymmetrically"}]}, "structure": {"cell": {"a": 5.455, "b": 7.409, "c": 7.764, "alpha": 114.82, "beta": 90.16, "gamma": 106.26}, "sites": [["Li", "2i", 0.2341, 0.1097, 0.4483], ["Cu", "1a", 0, 0, 0], ["Cu", "2i", 0.0799, 0.3888, 0.8147], ["Cu", "2i", 0.3328, 0.4238, 0.2868], ["Si", "2i", 0.1997, 0.7853, 0.5975], ["Si", "2i", 0.4961, 0.2277, 0.8589], ["O", "2i", 0.0312, 0.1854, 0.2661], ["O", "2i", 0.1046, 0.8241, 0.4214], ["O", "2i", 0.2091, 0.6495, 0.0394], ["O", "2i", 0.2893, 0.5824, 0.5459], ["O", "2i", 0.3025, 0.2272, 0.018], ["O", "2i", 0.4098, 0.3366, 0.7324], ["O", "2i", 0.4643, 0.9831, 0.7165]], "relaxed_in": "r²SCAN", "starting_structure": "a measured one from the Crystallography Open Database"}, "ground_state": {"method": "r²SCAN", "program": "dft", "energy_above_hull_meV_per_atom": 42, "magnetic_order": "antiferromagnetic"}, "notes_on_the_results": {"notes": ["The second strongest line, at 981 cm⁻¹, is 97% as strong as the strongest, so a small error could make them change places.", "The Born charges, as means over directions and each element's atoms, are 1.14 for Li, 1.90 for Cu, 3.41 for Si and −1.81 for O. A line's dipole needn't follow from the mean Born charges, since their principal values run from 0.89 to 2.63 for Cu and from −3.12 to −1.02 for O.", "The remaining notes are on the crystal's structure and ground state.", "Without a U, the gap in r²SCAN of a compound with moments on an open d shell can be several times too narrow."]}, "run_times": {"this_property": ["r²SCAN finite-difference Γ-point phonons with their ground state (50 atoms, 32 k-points, spin-polarised): 54 min on 16 vCPUs (Intel Xeon).", "r²SCAN single point with Berry-phase polarisation, 76 runs (50 atoms, 48 k-points, spin-polarised): 28 s to 3.7 min each on 16 vCPUs (Intel Xeon), summing to 2.0 h.", "HSE06 single point (50 atoms, 12 k-points, spin-polarised): 74 s on 16 vCPUs (Intel Xeon).", "HSE06 DFPT permittivity and Born charges with their ground state (50 atoms, 12 k-points, further k-points of its own for the field's response, spin-polarised): 24 min on 32 vCPUs (Intel Xeon).", "Together these used 59 vCPU-hours."]}}